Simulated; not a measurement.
{"material": "amorphous SiO₂/largely crystalline HfO₂ with an oxide layer of 75% Mo and 25% Tc", "family": "dipole layers between amorphous silica and largely crystalline hafnia", "design": {"dopant": "Tc", "codopant": "Mo", "share": 75}, "added_cations_1e14_per_cm2": {"Mo": 5.44, "Tc": 1.81}, "method": "Learned potentials made this structure. NEP89 quenched the two films, and PET-MAD relaxed them, and then, with every mass set to 25 u, melted the middle of the stack at 5000 K, held it at 3200 K for 4.5 ps, cooled it to 1400 K in 9 ps and then to 100 K, and relaxed it. r²SCAN at 500 eV (PAW, Γ point, dipole correction) then relaxed it for up to 12 steps, towards 0.12 eV/Å. Atoms tagged 0 stayed where the potentials put them, and those tagged 2 moved as one body. The undoped stacks' and crystalline oxides' values were calculated beforehand in the DFT code, with the same PAW files. A threshold shift is the vacuum step of a blank, which is the same stack with a layer of HfO₂, less this stack's. In trials with Tc alone, no chain of bonds joined the silica to the hafnia in 8 of 11 cells. The shift of such a cell is that of two separate faces with the oxide between them, and not of a bonded gate stack.", "check_against_measurements": "This method missed its check: for six elements, differences between mean shifts were 0.32 V off, where 0.25 was allowed and predicting no change gives 0.44. That supports a large change's direction, and not its size. The other quantities are unchecked. No measured shift was compared for Mo. No measured shift was compared for Tc.", "limits": "There is no silicon channel, gate metal or fixed charge, and the layer was put at the interface by hand. The potentials have no explicit long-range electrostatics. PET-MAD's energies favour large dipoles more than r²SCAN's do, so it probably exaggerates differences between layers. The slab's free faces can set its gap. The melt's height is fixed by an assumed volume for each oxide, which the added thickness mostly repeats.", "note": "This is one small glass. Its step scatters from glass to glass by 0.6 to 1.2 V, depending on the layer, so only the mean of many is a prediction. A state's shares are as the DFT code divides it among the atoms, and another division would give other shares.", "zero_of_the_shifts": "The blank only adds HfO₂ to HfO₂, which should shift nothing, yet its vacuum step lies 0.26 ± 0.05 V from that of the stack with no layer, for an unknown cause. So the zero of these shifts is unsure by about that much, and those from the blank were mostly more negative than the measured ones.", "r2SCAN": {"vacuum_step_hafnia_less_silica_eV": -1.259, "slab_gap_eV": 2.558, "highest_filled_state_shares": {"O": 0.95, "Si": 0.01, "Hf": 0.02, "Mo": 0.01, "Tc": 0.0}, "lowest_empty_state_shares": {"O": 0.47, "Si": 0.0, "Hf": 0.04, "Mo": 0.05, "Tc": 0.44}, "threshold_shift_V": -0.285, "largest_force_left_eV_per_angstrom": 0.101, "dopants": {"Mo": {"effective_coordination_number": 4.08, "oxygen_bond_angstrom": 1.791, "share_of_its_oxygens_on_Si": 0.2, "share_of_its_oxygens_on_Hf": 0.52}, "Tc": {"effective_coordination_number": 3.84, "oxygen_bond_angstrom": 1.706, "share_of_its_oxygens_on_Si": 0.12, "share_of_its_oxygens_on_Hf": 0.25}}, "Si_O_Si_bridges": 44, "oxygens_on_one_Si": 8, "O_O_bonds": 0}, "structure_from_the_learned_potentials": {"cell_angstrom": [10.5, 10.5, 31.0], "elements": "O Si Si Si O O O Si O O O O O O O Si O O Si Si O O Si O O Si O O Si O Si O Si O Si O O O Si O O O O O Si Si O O O Si O O O O Si O O Si O O O O O Si O Si O Si Si Si O O O O O Hf O Hf O O Hf Hf Hf Hf Hf O O O Hf O O O O Hf O Hf O O O O O O O O O O O O O Hf O Hf Hf O Hf Hf O O O O Hf Hf O O O Hf O O Hf O Hf Hf Hf O O O Hf O O O O Hf O O O Mo O Tc O Mo O O O Mo O O O Mo O O O O O O O Mo O O O O Tc O O O Mo O O", "tags": "111010100110101011000100100011101000011111101111011010101000010100111010111121111111212121222221221212221222122122211111211122211122221122122121111111111111111111111111111111111", "positions_angstrom": [[7.762, 0.156, 13.218], [6.365, 9.275, 10.245], [0.6, 9.892, 10.854], [6.634, 8.382, 7.291], [5.761, 1.938, 12.764], [3.826, 2.789, 8.606], [7.687, 8.97, 11.089], [9.465, 2.589, 8.059], [0.504, 2.255, 7.595], [6.971, 7.547, 15.1], [0.156, 8.446, 10.298], [0.215, 10.23, 7.552], [4.154, 8.928, 12.643], [9.564, 5.928, 5.871], [6.098, 0.341, 10.537], [0.152, 10.073, 5.917], [9.998, 5.747, 10.245], [5.203, 8.171, 10.5], [8.408, 1.641, 5.622], [4.251, 2.934, 7.066], [5.741, 6.997, 7.293], [3.792, 0.884, 11.383], [5.97, 5.375, 7.214], [7.142, 5.053, 6.15], [3.083, 0.394, 13.852], [5.689, 0.572, 5.884], [8.088, 7.968, 6.748], [10.138, 7.206, 8.182], [10.431, 4.219, 10.658], [4.036, 5.064, 9.833], [4.675, 7.578, 11.932], [8.391, 1.663, 7.257], [5.009, 3.892, 9.363], [6.766, 9.087, 8.733], [2.854, 0.858, 5.93], [1.548, 0.157, 5.258], [4.211, 0.313, 5.214], [1.014, 0.551, 9.765], [0.309, 7.003, 9.601], [8.116, 5.672, 13.413], [3.454, 6.49, 11.77], [5.96, 8.532, 17.397], [1.599, 4.398, 10.831], [4.683, 4.481, 6.767], [5.651, 8.064, 15.886], [3.231, 10.237, 12.402], [0.344, 5.956, 13.748], [9.81, 2.995, 9.707], [3.076, 2.492, 6.005], [9.554, 4.931, 13.452], [1.898, 6.644, 9.609], [6.43, 4.784, 8.65], [8.585, 8.182, 13.24], [9.149, 4.119, 7.662], [7.39, 7.106, 13.601], [2.651, 0.53, 7.54], [1.859, 9.684, 11.806], [9.586, 7.378, 6.648], [9.504, 0.503, 5.223], [8.792, 3.213, 5.223], [6.974, 1.133, 5.033], [5.585, 2.905, 10.474], [6.045, 9.573, 6.378], [5.284, 1.518, 11.274], [5.433, 1.809, 6.921], [8.686, 4.574, 6.168], [9.855, 10.29, 11.822], [8.535, 9.511, 12.329], [2.707, 5.612, 10.575], [1.196, 0.878, 8.174], [9.788, 4.007, 12.141], [10.424, 8.464, 5.751], [1.349, 10.25, 21.98], [3.666, 8.299, 19.978], [1.192, 5.104, 22.389], [4.887, 6.598, 20.3], [10.108, 1.188, 24.151], [3.272, 9.226, 21.788], [0.152, 4.842, 20.168], [0.217, 9.954, 19.791], [4.781, 1.521, 20.764], [9.985, 3.69, 21.865], [10.111, 9.013, 21.743], [6.722, 9.079, 21.811], [6.608, 4.967, 25.54], [4.755, 2.669, 22.403], [4.86, 8.919, 25.904], [3.122, 2.762, 20.411], [4.86, 7.551, 24.434], [2.323, 9.057, 15.702], [3.104, 3.717, 23.954], [6.608, 6.435, 24.145], [10.112, 3.716, 23.957], [10.108, 4.966, 25.543], [3.106, 1.188, 24.149], [8.076, 1.564, 20.213], [4.855, 3.67, 25.905], [1.361, 8.916, 25.906], [8.375, 10.273, 21.271], [10.107, 6.436, 24.15], [5.024, 10.39, 22.027], [1.36, 3.669, 25.917], [1.357, 0.859, 25.967], [8.358, 0.862, 25.965], [0.223, 6.575, 16.517], [8.354, 6.114, 25.964], [6.615, 3.715, 23.957], [4.859, 0.86, 25.959], [4.832, 7.812, 22.289], [4.859, 2.301, 24.433], [6.616, 8.964, 23.951], [3.135, 4.065, 21.929], [1.357, 7.551, 24.431], [1.357, 6.112, 25.964], [8.359, 7.553, 24.432], [4.375, 5.149, 16.698], [6.228, 8.188, 20.109], [8.783, 8.423, 18.364], [1.296, 1.621, 18.608], [3.331, 3.416, 17.513], [10.108, 10.213, 25.537], [1.475, 1.306, 20.653], [1.418, 2.592, 22.294], [8.676, 0.703, 18.393], [3.11, 6.436, 24.15], [6.61, 10.216, 25.536], [10.11, 8.965, 23.95], [2.771, 5.821, 20.494], [6.752, 4.169, 21.887], [8.388, 7.963, 22.328], [1.357, 2.304, 24.44], [8.36, 2.305, 24.438], [3.107, 10.212, 25.536], [8.363, 3.67, 25.915], [8.518, 5.016, 21.954], [3.257, 0.23, 20.269], [3.107, 4.965, 25.541], [6.612, 1.187, 24.146], [8.219, 2.51, 22.239], [4.86, 6.113, 25.967], [8.362, 8.919, 25.907], [4.992, 9.439, 18.812], [3.107, 8.964, 23.949], [1.417, 7.713, 22.25], [10.055, 2.037, 20.605], [3.426, 10.31, 15.639], [5.258, 4.406, 14.909], [9.716, 9.8, 18.304], [8.286, 5.789, 17.666], [1.054, 6.19, 20.897], [7.303, 2.534, 14.805], [6.008, 7.052, 12.716], [10.433, 7.486, 20.343], [4.844, 2.836, 14.174], [8.454, 3.273, 18.936], [9.76, 4.148, 14.865], [2.477, 5.158, 15.658], [0.707, 5.324, 15.519], [4.984, 9.411, 15.19], [0.098, 9.792, 16.889], [7.471, 0.102, 16.07], [2.017, 1.396, 15.936], [4.876, 5.131, 21.799], [6.128, 0.402, 19.634], [6.083, 4.118, 17.427], [7.394, 4.642, 18.504], [4.641, 1.711, 15.495], [6.695, 5.426, 20.049], [4.56, 6.906, 15.854], [0.601, 3.809, 16.89], [8.078, 1.026, 14.804], [6.41, 2.776, 20.422], [9.716, 1.245, 15.051], [3.88, 10.449, 17.443], [1.824, 2.562, 17.221], [3.331, 3.156, 13.496], [4.502, 6.022, 18.472]]}, "structure_after_r2SCAN": {"cell_angstrom": [10.5, 10.5, 31.0], "elements": "O Si Si Si O O O Si O O O O O O O Si O O Si Si O O Si O O Si O O Si O Si O Si O Si O O O Si O O O O O Si Si O O O Si O O O O Si O O Si O O O O O Si O Si O Si Si Si O O O O O Hf O Hf O O Hf Hf Hf Hf Hf O O O Hf O O O O Hf O Hf O O O O O O O O O O O O O Hf O Hf Hf O Hf Hf O O O O Hf Hf O O O Hf O O Hf O Hf Hf Hf O O O Hf O O O O Hf O O O Mo O Tc O Mo O O O Mo O O O Mo O O O O O O O Mo O O O O Tc O O O Mo O O", "tags": "111010100110101011000100100011101000011111101111011010101000010100111010111121111111212121222221221212221222122122211111211122211122221122122121111111111111111111111111111111111", "positions_angstrom": [[7.785, 0.1, 13.286], [6.352, 9.289, 10.253], [0.618, 9.864, 10.87], [6.634, 8.382, 7.291], [5.709, 1.92, 12.924], [3.826, 2.789, 8.606], [7.696, 9.039, 11.08], [9.465, 2.589, 8.059], [0.504, 2.255, 7.595], [7.0, 7.404, 15.174], [0.135, 8.437, 10.3], [0.215, 10.23, 7.552], [4.214, 8.878, 12.679], [9.564, 5.928, 5.871], [5.974, 0.329, 10.605], [0.152, 10.073, 5.917], [10.012, 5.734, 10.247], [5.249, 8.128, 10.523], [8.408, 1.641, 5.622], [4.251, 2.934, 7.066], [5.741, 6.997, 7.293], [3.734, 0.88, 11.659], [5.97, 5.375, 7.214], [7.142, 5.053, 6.15], [2.936, 0.018, 14.084], [5.689, 0.572, 5.884], [8.088, 7.968, 6.748], [10.138, 7.206, 8.182], [10.447, 4.209, 10.66], [4.03, 5.071, 9.791], [4.718, 7.536, 11.95], [8.391, 1.663, 7.257], [5.003, 3.871, 9.396], [6.766, 9.087, 8.733], [2.854, 0.858, 5.93], [1.548, 0.157, 5.258], [4.211, 0.313, 5.214], [1.02, 0.525, 9.769], [0.306, 6.999, 9.602], [8.144, 5.604, 13.449], [3.483, 6.462, 11.767], [5.979, 8.238, 17.605], [1.618, 4.397, 10.827], [4.683, 4.481, 6.767], [5.702, 7.763, 16.083], [3.189, 10.124, 12.554], [0.33, 5.79, 13.966], [9.808, 2.988, 9.705], [3.076, 2.492, 6.005], [9.554, 4.81, 13.51], [1.899, 6.656, 9.617], [6.43, 4.784, 8.65], [8.561, 8.126, 13.24], [9.149, 4.119, 7.662], [7.402, 7.029, 13.651], [2.651, 0.53, 7.54], [1.887, 9.591, 11.794], [9.586, 7.378, 6.648], [9.504, 0.503, 5.223], [8.792, 3.213, 5.223], [6.974, 1.133, 5.033], [5.467, 2.893, 10.583], [6.045, 9.573, 6.378], [5.217, 1.507, 11.426], [5.433, 1.809, 6.921], [8.686, 4.574, 6.168], [9.888, 10.246, 11.873], [8.55, 9.475, 12.351], [2.718, 5.617, 10.563], [1.196, 0.878, 8.174], [9.828, 3.985, 12.146], [10.424, 8.464, 5.751], [0.981, 9.822, 22.312], [3.425, 7.923, 20.332], [0.876, 4.693, 22.767], [4.564, 6.18, 20.685], [9.776, 0.753, 24.518], [2.951, 8.813, 22.124], [-0.191, 4.435, 20.561], [-0.071, 9.577, 20.07], [4.453, 1.063, 21.108], [9.65, 3.279, 22.231], [9.787, 8.597, 22.09], [6.405, 8.63, 22.17], [6.276, 4.532, 25.907], [4.425, 2.218, 22.758], [4.527, 8.484, 26.271], [2.816, 2.358, 20.758], [4.528, 7.116, 24.801], [2.222, 8.592, 15.863], [2.772, 3.281, 24.321], [6.276, 6.0, 24.512], [9.779, 3.281, 24.324], [9.776, 4.53, 25.91], [2.774, 0.752, 24.516], [7.759, 1.135, 20.563], [4.523, 3.234, 26.272], [1.029, 8.48, 26.273], [8.054, 9.828, 21.606], [9.775, 6.0, 24.516], [4.712, 9.956, 22.38], [1.028, 3.234, 26.284], [1.025, 0.423, 26.333], [8.026, 0.427, 26.332], [-0.114, 6.164, 16.732], [8.022, 5.678, 26.33], [6.283, 3.279, 24.324], [4.527, 0.425, 26.325], [4.523, 7.383, 22.639], [4.526, 1.866, 24.8], [6.283, 8.529, 24.318], [2.802, 3.628, 22.291], [1.025, 7.115, 24.798], [1.025, 5.677, 26.331], [8.027, 7.117, 24.799], [4.207, 4.877, 17.011], [5.977, 7.713, 20.457], [8.67, 8.031, 18.535], [1.019, 1.378, 18.928], [3.091, 3.094, 17.778], [9.776, 9.777, 25.904], [1.146, 0.915, 20.98], [1.097, 2.163, 22.647], [8.341, 0.3, 18.717], [2.778, 6.001, 24.516], [6.278, 9.78, 25.903], [9.778, 8.53, 24.317], [2.45, 5.4, 20.812], [6.399, 3.71, 22.264], [8.065, 7.538, 22.699], [1.025, 1.868, 24.807], [8.028, 1.87, 24.805], [2.775, 9.777, 25.903], [8.031, 3.235, 26.282], [8.162, 4.569, 22.364], [2.884, -0.174, 20.678], [2.775, 4.529, 25.908], [6.28, 0.751, 24.513], [7.89, 2.07, 22.601], [4.528, 5.677, 26.334], [8.029, 8.484, 26.274], [4.857, 8.913, 19.057], [2.775, 8.529, 24.316], [1.093, 7.271, 22.626], [9.721, 1.607, 20.977], [3.297, 9.872, 15.864], [5.125, 3.988, 15.313], [9.485, 9.477, 18.552], [7.98, 5.406, 18.093], [0.74, 5.78, 21.266], [7.288, 2.198, 15.181], [6.026, 6.988, 12.758], [10.146, 7.098, 20.691], [4.729, 2.474, 14.482], [8.168, 2.889, 19.368], [9.674, 3.907, 14.853], [2.325, 5.024, 16.032], [0.563, 5.037, 15.705], [4.88, 9.024, 15.397], [-0.062, 9.603, 17.185], [7.691, -0.363, 16.119], [1.97, 0.935, 16.298], [4.531, 4.696, 22.18], [5.805, -0.062, 19.96], [5.783, 3.727, 17.852], [7.094, 4.244, 18.92], [4.623, 1.228, 15.702], [6.358, 4.985, 20.463], [4.72, 6.508, 16.096], [0.451, 3.387, 16.912], [8.151, 0.764, 14.958], [6.087, 2.316, 20.788], [9.792, 1.033, 15.119], [3.732, 9.889, 17.686], [1.629, 2.184, 17.478], [3.157, 2.772, 13.942], [4.276, 5.802, 18.77]]}, "run_times": ["melt and quench of 2 cells with the learned potential PET-MAD, 64 runs (177 atoms): 2,484 to 8,202 s each on 4 vCPUs (AMD EPYC, Intel Xeon).", "r²SCAN relaxation, 128 runs (177 atoms): 149 to 1,150 s each on 16 vCPUs (AMD EPYC, Intel Xeon).", "HSE06 single point, 4 runs (177 atoms): 838 to 1,922 s each on 16 vCPUs (AMD EPYC, Intel Xeon)."]}